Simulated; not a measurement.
{"formula": "Cu2Nb3S6", "space_group": "P3m1", "property": "electric field gradients and quadrupole couplings", "method": {"name": "r²SCAN+rVV10", "program": "dft", "known_error": "In our tests on 74 crystals, none a known magnet or with a U, 83 quadrupole couplings lay typically 10% from the measured ones, but small ones can be far off, and in four salts with nearly degenerate d orbitals Fe's Mössbauer splittings were mostly 1.6 to 3 times too large."}, "notes": ["The gradients are for atoms at rest. Vzz is the tensor's principal value of largest size. A coupling is the size of eQVzz/h, for the isotope's tabulated quadrupole moment Q (Stone, IAEA, INDC(NDS)-0833, 2021). A site's number counts its element's sites in the structure's order."], "caution": "Some of these results are doubtful; see the notes after them.", "values": {"sites": {"Cu1": {"Vzz_1e21_V_per_m2": 0.4, "asymmetry": 0.0, "Vzz_axis": "along c", "isotope": "63Cu", "quadrupole_coupling_size_MHz": 2.11, "highest_NQR_line_MHz": 1.05}, "Cu2": {"Vzz_1e21_V_per_m2": -4.28, "asymmetry": 0.0, "Vzz_axis": "along c (towards a neighbouring S)", "isotope": "63Cu", "quadrupole_coupling_size_MHz": 22.7, "highest_NQR_line_MHz": 11.4}, "Cu3": {"Vzz_1e21_V_per_m2": -4.31, "asymmetry": 0.0, "Vzz_axis": "along c (towards a neighbouring S)", "isotope": "63Cu", "quadrupole_coupling_size_MHz": 22.9, "highest_NQR_line_MHz": 11.5}, "Cu4": {"Vzz_1e21_V_per_m2": 0.43, "asymmetry": 0.0, "Vzz_axis": "along c", "isotope": "63Cu", "quadrupole_coupling_size_MHz": 2.31, "highest_NQR_line_MHz": 1.16}, "Nb1": {"Vzz_1e21_V_per_m2": -0.83, "asymmetry": 0.0, "isotope": "93Nb", "quadrupole_coupling_size_MHz": 6.41, "highest_NQR_line_MHz": 1.07}, "Nb2": {"Vzz_1e21_V_per_m2": -1.45, "asymmetry": 0.0, "isotope": "93Nb", "quadrupole_coupling_size_MHz": 11.2, "highest_NQR_line_MHz": 1.87}, "Nb3": {"Vzz_1e21_V_per_m2": -1.45, "asymmetry": 0.0, "isotope": "93Nb", "quadrupole_coupling_size_MHz": 11.2, "highest_NQR_line_MHz": 1.87}, "Nb4": {"Vzz_1e21_V_per_m2": -4.8, "asymmetry": 0.0, "isotope": "93Nb", "quadrupole_coupling_size_MHz": 37.1, "highest_NQR_line_MHz": 6.19}, "Nb5": {"Vzz_1e21_V_per_m2": -4.77, "asymmetry": 0.0, "isotope": "93Nb", "quadrupole_coupling_size_MHz": 36.9, "highest_NQR_line_MHz": 6.15}, "Nb6": {"Vzz_1e21_V_per_m2": -0.78, "asymmetry": 0.0, "isotope": "93Nb", "quadrupole_coupling_size_MHz": 6.06, "highest_NQR_line_MHz": 1.01}, "S1": {"Vzz_1e21_V_per_m2": -2.18, "asymmetry": 0.0, "isotope": "33S", "quadrupole_coupling_size_MHz": 3.66, "highest_NQR_line_MHz": 1.83}, "S2": {"Vzz_1e21_V_per_m2": 1.27, "asymmetry": 0.0, "isotope": "33S", "quadrupole_coupling_size_MHz": 2.13, "highest_NQR_line_MHz": 1.06}, "S3": {"Vzz_1e21_V_per_m2": -2.32, "asymmetry": 0.0, "isotope": "33S", "quadrupole_coupling_size_MHz": 3.89, "highest_NQR_line_MHz": 1.95}, "S4": {"Vzz_1e21_V_per_m2": 1.23, "asymmetry": 0.0, "isotope": "33S", "quadrupole_coupling_size_MHz": 2.06, "highest_NQR_line_MHz": 1.03}, "S5": {"Vzz_1e21_V_per_m2": -4.0, "asymmetry": 0.0, "isotope": "33S", "quadrupole_coupling_size_MHz": 6.72, "highest_NQR_line_MHz": 3.36}, "S6": {"Vzz_1e21_V_per_m2": 3.85, "asymmetry": 0.0, "isotope": "33S", "quadrupole_coupling_size_MHz": 6.47, "highest_NQR_line_MHz": 3.23}, "S7": {"Vzz_1e21_V_per_m2": 3.97, "asymmetry": 0.0, "isotope": "33S", "quadrupole_coupling_size_MHz": 6.66, "highest_NQR_line_MHz": 3.33}, "S8": {"Vzz_1e21_V_per_m2": -3.98, "asymmetry": 0.0, "isotope": "33S", "quadrupole_coupling_size_MHz": 6.68, "highest_NQR_line_MHz": 3.34}, "S9": {"Vzz_1e21_V_per_m2": -0.62, "asymmetry": 0.0, "isotope": "33S", "quadrupole_coupling_size_MHz": 1.05, "highest_NQR_line_MHz": 0.523}, "S10": {"Vzz_1e21_V_per_m2": -3.84, "asymmetry": 0.0, "isotope": "33S", "quadrupole_coupling_size_MHz": 6.44, "highest_NQR_line_MHz": 3.22}, "S11": {"Vzz_1e21_V_per_m2": -0.67, "asymmetry": 0.0, "isotope": "33S", "quadrupole_coupling_size_MHz": 1.12, "highest_NQR_line_MHz": 0.561}, "S12": {"Vzz_1e21_V_per_m2": -3.76, "asymmetry": 0.0, "isotope": "33S", "quadrupole_coupling_size_MHz": 6.32, "highest_NQR_line_MHz": 3.16}}}, "structure": {"cell": {"a": 3.361, "c": 38.858}, "sites": [["Cu", "1a", 0, 0, 0], ["Cu", "1a", 0, 0, 0.3275], ["Cu", "1a", 0, 0, 0.6533], ["Cu", "1b", "1/3", "2/3", 0.9588], ["Nb", "1a", 0, 0, 0.0749], ["Nb", "1a", 0, 0, 0.401], ["Nb", "1a", 0, 0, 0.7268], ["Nb", "1b", "1/3", "2/3", 0.2312], ["Nb", "1b", "1/3", "2/3", 0.557], ["Nb", "1b", "1/3", "2/3", 0.8839], ["S", "1a", 0, 0, 0.1923], ["S", "1a", 0, 0, 0.2714], ["S", "1a", 0, 0, 0.5181], ["S", "1a", 0, 0, 0.5972], ["S", "1a", 0, 0, 0.8444], ["S", "1a", 0, 0, 0.9248], ["S", "1b", "1/3", "2/3", 0.0339], ["S", "1b", "1/3", "2/3", 0.1144], ["S", "1b", "1/3", "2/3", 0.3596], ["S", "1b", "1/3", "2/3", 0.4401], ["S", "1b", "1/3", "2/3", 0.6854], ["S", "1b", "1/3", "2/3", 0.766]], "relaxed_in": "r²SCAN+rVV10", "starting_structure": "a calculated one from the Materials Project"}, "ground_state": {"method": "r²SCAN+rVV10", "program": "dft", "energy_above_hull_meV_per_atom": 106, "magnetic_order": "ferromagnetic", "kind_of_order_is_decided_in_this_method": false}, "notes_on_the_results": {"notes": ["The run for the nuclei lost most of the crystal's weak moments, so its values aren't those of the magnetic state.", "By Löwdin's projections, Cu2's d orbitals hold 9.74 electrons, and dxy + dx²−y² − (dxz + dyz)/2 − dz² is +0.07, with z along the axis of Vzz; Cu3's d orbitals hold 9.74 electrons, and dxy + dx²−y² − (dxz + dyz)/2 − dz² is +0.07, with z along the axis of Vzz; Cu4's d orbitals hold 9.77 electrons, and dxy + dx²−y² − (dxz + dyz)/2 − dz² is +0.05, with z along the axis of Vzz. These counts move charge from anions to cations, so they compare only between sites with like neighbours, and to about 0.03 electron. A positive imbalance makes Vzz more positive, but uneven p orbitals, which aren't counted, often outweigh it.", "At Nb1, Nb2, Nb3, Nb4, Nb5, Nb6, S1, S2, S3, S4, S5, S6, S7, S8, S9, S10, S11 and S12, a coarser mesh of k-points may change the gradient by up to a quarter, or by 0.04 × 10²¹ V/m² where it is small.", "The remaining notes are on the crystal's structure and ground state.", "The crystal's relaxation moved far from the starting structure.", "The crystal lies 106 meV per atom above another structure of this formula, one from our own calculations in space group Cmc2_1.", "The magnetic order is undecided, since the lowest states are too close to rank with confidence. DFT often gives a metal weak moments that the real one lacks, so this one's may not be real."]}, "run_times": {"this_property": ["r²SCAN+rVV10 single point with electric field gradients, 2 runs (22 atoms, spin-polarised): 2.5 min (225 k-points) and 13 min (722 k-points) on 16 vCPUs (Intel Xeon).", "r²SCAN+rVV10 single point (22 atoms, 225 k-points, spin-polarised): 2.8 min on 16 vCPUs (Intel Xeon).", "Together these used 4.8 vCPU-hours."]}}